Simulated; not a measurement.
{"formula": "KLiPtBr6", "space_group": "P312", "property": "band gap", "method": {"name": "HSE06, without phonons or spin–orbit coupling, but for the values that name the coupling", "program": "dft", "known_error": "In our tests on nine compounds of Pd, Pt or Ir without moments, none an oxide, fluoride or chloride, HSE06 missed the measured gap by 0.3 eV on average, either way."}, "notes": ["HSE06's band edges were sought on its k-mesh, at points where the ground state's bands lie at or near their edges, and where its own levels pointed to a narrower gap. So a place that symmetry doesn't fix is usually taken from those bands, and is only rough.", "The change that spin–orbit coupling makes to the gap is from HSE06 made self-consistent with it.", "Coordinates of k are in the reciprocal axes of the conventional cell."], "structure": {"cell": {"a": 6.677, "c": 7.104}, "sites": [["K", "1a", 0, 0, 0], ["Li", "1d", "1/3", "2/3", 0.5], ["Pt", "1f", "2/3", "1/3", 0.5], ["Br", "6l", 0.3746, 0.0208, 0.7029]], "relaxed_in": "r²SCAN+rVV10", "starting_structure": "a calculated one from the Alexandria database"}, "values": {"band_gap_eV": 2.69, "gap_type": "indirect", "valence_top_at": "near k = (0.33, 0.33, 0.01)", "conduction_bottom_at": "near k = (0.67, −0.33, 0.28)", "least_direct_gap_eV": 2.76, "least_direct_gap_at": "near k = (0.67, −0.33, 0.14)", "band_gap_with_spin_orbit_eV": 2.58, "least_direct_gap_with_spin_orbit_eV": 2.65}, "ground_state": {"method": "r²SCAN+rVV10", "program": "dft", "energy_above_hull_meV_per_atom": 69, "band_gap_eV": 1.81, "band_gap_with_spin_orbit_eV": 1.69, "magnetic_order": "none"}, "notes_on_the_results": {"notes": ["At their nearest, the two edges' k-points lie 0.25 Å⁻¹ apart."]}, "run_times": {"this_property": ["HSE06 single point with band energies, 2 runs (9 atoms): 25 s (3×3×3 k-mesh, bands at 2 k-points) and 48 s (4×4×4 k-mesh, bands at 4 k-points) on 16 vCPUs (Intel Xeon).", "HSE06+SOC single point with band energies (9 atoms, 3×3×3 k-mesh, bands at 2 k-points): 4.3 min on 16 vCPUs (Intel Xeon).", "Together these used 88 vCPU-minutes."]}}